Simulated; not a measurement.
{"formula": "Rb2SnO3", "space_group": "Cmcm", "property": "spin–orbit splittings at the band edges", "method": {"name": "r²SCAN with spin–orbit coupling", "program": "dft", "known_error": "In our tests on 11 semiconductors with no atom heavier than tellurium, r²SCAN's split-off energies were typically 5% under the measured ones (in Carrier and Wei, arXiv:cond-mat/0403409), while its gaps are usually too narrow, and its spin splittings have had only one test against measurement (Sakano et al., arXiv:1205.3005)."}, "notes": ["The bands, and so the gap, were made self-consistent with spin–orbit coupling, with no atom moved.", "The crystal has an inversion, which with time reversal keeps every level twofold, so no band's spins are split.", "The remaining notes are on the crystal's structure and ground state.", "The gap in r²SCAN is typically 20 to 30% too narrow, by our tests."], "structure": {"cell": {"a": 10.663, "b": 7.472, "c": 5.767}, "sites": [["Rb", "8g", 0.1607, 0.1424, 0.25], ["Sn", "4c", 0, 0.5862, 0.25], ["O", "4c", 0, 0.8453, 0.25], ["O", "8e", 0.3746, 0, 0]], "relaxed_in": "r²SCAN", "starting_structure": "a calculated one from the Open Quantum Materials Database"}, "values": {"r²SCAN_gap_without_the_coupling_eV": 2.97, "r²SCAN_gap_with_the_coupling_eV": 2.97, "valence_top_at": "Γ", "conduction_bottom_at": "Γ", "valence_spin_splitting_meV": 0, "valence_spin_splitting_coefficient_α_eV_Å": 0, "conduction_spin_splitting_meV": 0, "conduction_spin_splitting_coefficient_α_eV_Å": 0}, "ground_state": {"method": "r²SCAN", "program": "dft", "energy_above_hull_meV_per_atom": 0, "magnetic_order": "none"}, "notes_on_the_results": {"notes": ["Without the coupling, neither edge is a threefold level that lies clear of the other bands, so no split-off energy is given."]}, "run_times": {"this_property": ["r²SCAN+SOC single point with band energies (12 atoms, 36 k-points, with a search for the band edges over many further k-points): 7 s on 16 vCPUs (AMD EPYC)."]}}